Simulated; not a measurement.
{"subject": "A step of wet etching: the Si–N bond of SiF₃–N(SiH₃)₂, attacked in water by HO₂⁻, keeping its O–O bond, with 3 further water molecules", "context": "The cluster is a free molecule that stands for one site of silicon nitride, with no lattice to hold it. The etchant is met in the SC-1 clean. Clusters and etchants are crossed systematically, so this needn't be a workable etch, and one step's rate isn't a film's etch rate.", "cluster_smiles": "F[Si:1](F)(F)[N:2]([SiH3])[SiH3]", "etchant_smiles": "[O-:3]O", "numbered_atoms": "1 is the centre, 2 leaves it, and 3 or an atom like it attacks. Protons on N, O, S and halogens are free to move, so the names are of the starting forms.", "total_charge": -1, "method": {"search": "A learned potential (OrbMol-v2), with a correction for the solvent that we fitted to DFT, searched at random for the complexes, intermediates and saddles, with protons passing directly or by way of the other molecules. It kept only paths on which the named etchant breaks the named bond, though a water may bind the centre too, and which leave the cluster's other bonds whole. So an attack by another of the molecules, on another bond or on a capping group may be faster. Most of that search ran on a quicker network that we taught to copy the potential, which then refined the lowest. All structures are closed shells, so no path by way of radicals, or of the solid's own electrons and holes, was searched.", "structures_and_vibrations": "B3LYP-D4 in PySCF, in a C-PCM continuum of water with SMD's radii (but at least 2 Å for metals), then converged the lowest candidates, followed each saddle downhill to both its ends by relaxations in short steps, and gave the vibrations, by differences of its forces. Its basis is def2-SVP on H to F, and def2-TZVP on heavier atoms without the main groups' f functions, with diffuse functions on N, chalcogens and halogens. Every structure, vibration and energy here is from DFT or beyond. ", "energies": "Final energies are single points by PySCF, in the def2-TZVPD basis with density fitting, in SMD's continuum of water at 25 °C, with SMD18's radii for Br and I and at least 2 Å for each metal. Elements past Kr have def2's scalar-relativistic core potentials, and there is no other relativity, no spin–orbit coupling and no counterpoise correction. The second continuum is C-PCM, with 1.2 times the van der Waals radii (1.32 Å for H, and at least 2.4 Å for metals) and no surface tensions. The values in a vacuum are on the same structures. There most ions with two or more negative charges don't bind their last electrons, which only the basis holds in. CCSD(T) is a composite estimate of its basis limit in a vacuum, with ωB97M-V's solvation energy added: Hartree–Fock in quadruple zeta, MP2's correlation extrapolated from triple and quadruple zeta (both by PySCF), and Psi4's DLPNO-CCSD(T) less its local MP2 in triple zeta, with its normal cut-offs, but for a tight one on pairs and looser ones on triples. The bases are jun-cc-pV(n+d)Z for H, B to F and Al to Cl, cc-pwCVnZ for the d block, and aug-cc-pwCVnZ less its highest diffuse shell for the heavier p block, with core potentials from Cu on. The d block's outer cores and the heavier p block's d shells are correlated, and other cores are frozen. On 14 small reactions of ours, the local approximation was 0.014 eV (0.6% of their mean size) from canonical CCSD(T) on average, and at most 0.04 eV (3%), and bound every complex a little too weakly.", "charges_and_bond_orders": "Charges, Wiberg's bond orders (both in intrinsic atomic orbitals) and frontier levels are ωB97M-V's in SMD. Atoms are numbered by their lines in that point's own structure, and angles are in degrees.", "free_energies": "A free energy adds to each method's energy the zero-point and thermal terms of a rigid rotor and harmonic oscillator, with Grimme's free-rotor entropy for soft modes, at 1 mol/L. Each state is the lowest arrangement that was found for it, with no symmetry number or entropy of conformers, so values are for one bond. Changes of conformer and of hydrogen bonds, the moves of protons away from an intermediate's centre or within the reactants' and products' complexes, and a metal's uptake of water are all taken to be fast.", "barriers_and_rates": "The barrier is the largest rise in free energy along the path, from the separate reactants, their complex, or any intermediate that is reached before that rise's top. B3LYP-D4, with estimated thermal terms, judges which minima off the path are so reached. But where such a minimum seemed deep enough to raise the barrier, and its way in lay within about 30 kJ/mol of that top, ωB97M-V at 25 °C settles it for all methods. Every method's barrier is along the path that is lowest by ωB97M-V, which needn't be its own lowest. Rates are Eyring's, with no tunnelling or recrossing. The continuum is that of pure water at 25 °C at every temperature, which is a rough stand-in for a hot or concentrated bath, and its own entropy is counted in the energy. Bringing molecules together costs a gas's entropy here, so a barrier from the separate reactants probably grows too fast with temperature, by roughly 15 kJ/mol in 100 K, and these rates give no reliable activation energy."}, "known_errors": "These calculations missed their check against measurements, in every method. On 31 measured rates of molecules in water, ωB97M-V's barriers are 13 kJ/mol (17%) off on average, which is over a hundredfold in rate. It orders 49 of 53 clearly different pairs of molecules' rates rightly, but its differences are about as far off as the measured ones are large. Against 19 etch rates of Si, Ge and their compounds, each taken as one site's barrier, it's 27 kJ/mol (30%) off, and orders only 16 of 21 clear pairs rightly, so it doesn't predict selectivities. Its 22 activation energies are 30 kJ/mol (51%) too low on average. No molecule tested an oxidation, fluoride's attack on Si, or any bond of Si or Ge but Si–O, and nothing tested HfO₂, ZrO₂, a low-k film or any III–V compound but AlN. For Si–N bonds, ωB97M-V's barriers are 38 kJ/mol (40%) too low on average against six etch rates of silicon nitride, and they wrongly make it faster than silica in dilute HF. In our own tests, three new searches in place of the one, with an earlier and less thorough way of following them up, moved 102 barriers by 4 kJ/mol (6%) on average, 13 of them by over 10, and by at most 26. Converging and vibrating the structures again in a triple-zeta basis on every atom moved 21 smaller cases' barriers by 1.2 kJ/mol (1.4%) on average, and by at most 4. The forces leave out the grid's response. Adding it, on a finer grid, moved 34 structures' free energies by 0.3 kJ/mol on average (0.4% of a typical barrier), and by at most 3.", "separate_reactants": {"about": "The zero of every level is the cluster alone at 1 mol/L, and the etchant together with its waters at 1 mol/L, each in the continuum. The etchant's waters are arranged as in a further search, for forms with fewer hydrogen bonds, whose softer vibrations lower the free energy. ", "cluster": {"centre": "Si2", "centre's_charge": 2.08, "centre's_neighbours": [{"atoms": "Si2–N5", "group": "N(Si)(Si), which leaves", "length_ang": 1.675, "bond_order": 0.83, "charge": -1.36, "hydrogen_bonds_accepted": 0}, {"atoms": "Si2–F1", "group": "F", "length_ang": 1.591, "bond_order": 0.66, "charge": -0.56, "hydrogen_bonds_accepted": 0, "angle_from_the_leaving_atom": 114}, {"atoms": "Si2–F3", "group": "F", "length_ang": 1.592, "bond_order": 0.65, "charge": -0.56, "hydrogen_bonds_accepted": 0, "angle_from_the_leaving_atom": 110}, {"atoms": "Si2–F4", "group": "F", "length_ang": 1.592, "bond_order": 0.66, "charge": -0.56, "hydrogen_bonds_accepted": 0, "angle_from_the_leaving_atom": 114}], "highest_filled_eV": -10.519, "lowest_empty_eV": 0.73}, "etchant_with_its_waters": {"molecules": "HO₂⁻ + 3 H₂O", "highest_filled_eV": -8.871, "imaginary_modes_counted_as_real_per_cm": ["54i"]}}, "mechanism": "associative: the centre takes a new group, and the bond breaks afterwards", "lowest_path_found": [{"point": "the reactants' complex", "molecules": "Si₃H₆NF₃ + HO₂⁻ + 3 H₂O", "free_energy_at_25_C_kJ_per_mol": {"ωB97M-V": 34.2, "PBE0-D3(BJ)": 39.1, "r²SCAN-D4": 33.6, "LC-ωPBE-D3(BJ)": 39.5, "ωB97M-V in C-PCM": 37.8}, "energy_without_thermal_terms_by_ωB97M-V_kJ_per_mol": -30.1, "centre": "Si2", "centre's_charge": 2.05, "centre's_neighbours": [{"atoms": "Si2–N5", "group": "N(Si)(Si), which leaves", "length_ang": 1.678, "bond_order": 0.83, "charge": -1.35, "hydrogen_bonds_accepted": 0}, {"atoms": "Si2–F1", "group": "F", "length_ang": 1.598, "bond_order": 0.64, "charge": -0.56, "hydrogen_bonds_accepted": 1, "angle_from_the_leaving_atom": 117}, {"atoms": "Si2–F3", "group": "F", "length_ang": 1.587, "bond_order": 0.66, "charge": -0.56, "hydrogen_bonds_accepted": 0, "angle_from_the_leaving_atom": 116}, {"atoms": "Si2–F4", "group": "F", "length_ang": 1.605, "bond_order": 0.63, "charge": -0.57, "hydrogen_bonds_accepted": 0, "angle_from_the_leaving_atom": 109}], "imaginary_modes_counted_as_real_per_cm": ["8i"]}, {"point": "held point 1", "what": "No lower saddle was found for this part, in which Si2–O8 forms. In its place this is the structure relaxed with Si2–O8 held apart, from which DFT falls to the bonded side when it's let go.", "force_left_on_that_bond_eV_per_ang": 0.1, "free_energy_at_25_C_kJ_per_mol": {"ωB97M-V": 31.8, "PBE0-D3(BJ)": 37.6, "r²SCAN-D4": 29.8, "LC-ωPBE-D3(BJ)": 36.5, "ωB97M-V in C-PCM": 38.2}, "energy_without_thermal_terms_by_ωB97M-V_kJ_per_mol": -31.5, "note": "By ωB97M-V, with the thermal terms, it lies under a neighbouring minimum, and so is no barrier from that side.", "centre": "Si2", "centre's_charge": 2.06, "centre's_neighbours": [{"atoms": "Si2–N5", "group": "N(Si)(Si), which leaves", "length_ang": 1.675, "bond_order": 0.84, "charge": -1.35, "hydrogen_bonds_accepted": 0}, {"atoms": "Si2–F1", "group": "F", "length_ang": 1.587, "bond_order": 0.66, "charge": -0.56, "hydrogen_bonds_accepted": 0, "angle_from_the_leaving_atom": 113}, {"atoms": "Si2–F3", "group": "F", "length_ang": 1.596, "bond_order": 0.65, "charge": -0.57, "hydrogen_bonds_accepted": 0, "angle_from_the_leaving_atom": 111}, {"atoms": "Si2–F4", "group": "F", "length_ang": 1.597, "bond_order": 0.64, "charge": -0.56, "hydrogen_bonds_accepted": 0, "angle_from_the_leaving_atom": 116}, {"atoms": "Si2–O8", "group": "O(O)", "length_ang": 3.367, "bond_order": 0, "charge": -0.55, "hydrogen_bonds_accepted": 3, "angle_from_the_leaving_atom": 78}], "other_imaginary_modes_counted_as_real_per_cm": ["29i"]}, {"point": "intermediate 1", "what": "an adduct", "molecules": "Si₃H₇NO₂F₃⁻ + 3 H₂O", "free_energy_at_25_C_kJ_per_mol": {"ωB97M-V": -47.3, "PBE0-D3(BJ)": -40.3, "r²SCAN-D4": -46.6, "LC-ωPBE-D3(BJ)": -42.3, "ωB97M-V in C-PCM": -51.1}, "energy_without_thermal_terms_by_ωB97M-V_kJ_per_mol": -135.8, "centre": "Si2", "centre's_charge": 1.94, "centre's_neighbours": [{"atoms": "Si2–N5", "group": "N(Si)(Si), which leaves", "length_ang": 1.746, "bond_order": 0.72, "charge": -1.33, "hydrogen_bonds_accepted": 0}, {"atoms": "Si2–F1", "group": "F", "length_ang": 1.644, "bond_order": 0.59, "charge": -0.6, "hydrogen_bonds_accepted": 0, "angle_from_the_leaving_atom": 119}, {"atoms": "Si2–F3", "group": "F", "length_ang": 1.708, "bond_order": 0.48, "charge": -0.62, "hydrogen_bonds_accepted": 0, "angle_from_the_leaving_atom": 92}, {"atoms": "Si2–F4", "group": "F", "length_ang": 1.69, "bond_order": 0.51, "charge": -0.62, "hydrogen_bonds_accepted": 0, "angle_from_the_leaving_atom": 92}, {"atoms": "Si2–O8", "group": "O(O)", "length_ang": 1.721, "bond_order": 0.63, "charge": -0.54, "hydrogen_bonds_accepted": 1, "angle_from_the_leaving_atom": 123}]}, {"point": "saddle 1", "what": "Between the two ends of its descents, Si2–O10 forms.", "unstable_mode_per_cm": "67i", "that_mode_mostly_changes": ["Si2–O10"], "free_energy_at_25_C_kJ_per_mol": {"ωB97M-V": -17.6, "PBE0-D3(BJ)": -3.7, "r²SCAN-D4": -14.7, "LC-ωPBE-D3(BJ)": -9.2, "ωB97M-V in C-PCM": -22.3}, "energy_without_thermal_terms_by_ωB97M-V_kJ_per_mol": -104.4, "centre": "Si2", "centre's_charge": 1.93, "centre's_neighbours": [{"atoms": "Si2–N5", "group": "N(Si)(Si), which leaves", "length_ang": 1.768, "bond_order": 0.68, "charge": -1.32, "hydrogen_bonds_accepted": 0}, {"atoms": "Si2–F1", "group": "F", "length_ang": 1.682, "bond_order": 0.53, "charge": -0.61, "hydrogen_bonds_accepted": 0, "angle_from_the_leaving_atom": 91}, {"atoms": "Si2–F3", "group": "F", "length_ang": 1.641, "bond_order": 0.58, "charge": -0.61, "hydrogen_bonds_accepted": 0, "angle_from_the_leaving_atom": 106}, {"atoms": "Si2–F4", "group": "F", "length_ang": 1.677, "bond_order": 0.55, "charge": -0.61, "hydrogen_bonds_accepted": 0, "angle_from_the_leaving_atom": 156}, {"atoms": "Si2–O8", "group": "O(O)", "length_ang": 1.771, "bond_order": 0.53, "charge": -0.52, "hydrogen_bonds_accepted": 1, "angle_from_the_leaving_atom": 86}, {"atoms": "Si2–O10", "group": "OH₂", "length_ang": 2.823, "bond_order": 0.08, "charge": -0.79, "hydrogen_bonds_accepted": 0, "angle_from_the_leaving_atom": 83}]}, {"point": "intermediate 2", "what": "an adduct", "molecules": "Si₃H₉NO₃F₃⁻ + 2 H₂O", "free_energy_at_25_C_kJ_per_mol": {"ωB97M-V": -22.2, "PBE0-D3(BJ)": -7.9, "r²SCAN-D4": -20.3, "LC-ωPBE-D3(BJ)": -16.4, "ωB97M-V in C-PCM": -27.8}, "energy_without_thermal_terms_by_ωB97M-V_kJ_per_mol": -115.7, "centre": "Si2", "centre's_charge": 1.89, "centre's_neighbours": [{"atoms": "Si2–N5", "group": "N(Si)(Si), which leaves", "length_ang": 1.802, "bond_order": 0.61, "charge": -1.33, "hydrogen_bonds_accepted": 0}, {"atoms": "Si2–F1", "group": "F", "length_ang": 1.693, "bond_order": 0.51, "charge": -0.62, "hydrogen_bonds_accepted": 0, "angle_from_the_leaving_atom": 93}, {"atoms": "Si2–F3", "group": "F", "length_ang": 1.684, "bond_order": 0.53, "charge": -0.64, "hydrogen_bonds_accepted": 0, "angle_from_the_leaving_atom": 98}, {"atoms": "Si2–F4", "group": "F", "length_ang": 1.719, "bond_order": 0.5, "charge": -0.63, "hydrogen_bonds_accepted": 0, "angle_from_the_leaving_atom": 170}, {"atoms": "Si2–O8", "group": "O(O)", "length_ang": 1.804, "bond_order": 0.5, "charge": -0.52, "hydrogen_bonds_accepted": 1, "angle_from_the_leaving_atom": 88}, {"atoms": "Si2–O10", "group": "OH₂", "length_ang": 1.98, "bond_order": 0.34, "charge": -0.7, "hydrogen_bonds_accepted": 0, "angle_from_the_leaving_atom": 89}]}, {"point": "saddle 2", "what": "Between the two ends of its descents, H19 moves from O9 to N5, H22 moves from O11 to O9, H23 moves from O10 to O12 and H25 moves from O12 to O11.", "unstable_mode_per_cm": "522i", "that_mode_mostly_changes": ["O11–H22", "O9–H22"], "free_energy_at_25_C_kJ_per_mol": {"ωB97M-V": 16.6, "PBE0-D3(BJ)": 17.9, "r²SCAN-D4": 2.3, "LC-ωPBE-D3(BJ)": 15.2, "ωB97M-V in C-PCM": 14.1}, "energy_without_thermal_terms_by_ωB97M-V_kJ_per_mol": -71.1, "centre": "Si2", "centre's_charge": 1.89, "centre's_neighbours": [{"atoms": "Si2–N5", "group": "N(Si)(Si), which leaves", "length_ang": 1.896, "bond_order": 0.51, "charge": -1.29, "hydrogen_bonds_accepted": 1}, {"atoms": "Si2–F1", "group": "F", "length_ang": 1.724, "bond_order": 0.48, "charge": -0.63, "hydrogen_bonds_accepted": 0, "angle_from_the_leaving_atom": 88}, {"atoms": "Si2–F3", "group": "F", "length_ang": 1.708, "bond_order": 0.5, "charge": -0.65, "hydrogen_bonds_accepted": 0, "angle_from_the_leaving_atom": 94}, {"atoms": "Si2–F4", "group": "F", "length_ang": 1.705, "bond_order": 0.5, "charge": -0.65, "hydrogen_bonds_accepted": 0, "angle_from_the_leaving_atom": 174}, {"atoms": "Si2–O8", "group": "O(O)", "length_ang": 1.849, "bond_order": 0.48, "charge": -0.56, "hydrogen_bonds_accepted": 0, "angle_from_the_leaving_atom": 91}, {"atoms": "Si2–O10", "group": "OH", "length_ang": 1.768, "bond_order": 0.53, "charge": -0.86, "hydrogen_bonds_accepted": 1, "angle_from_the_leaving_atom": 90}], "other_changing_bonds": [{"atoms": "N5–H19", "length_ang": 1.559, "bond_order": 0.2}, {"atoms": "O9–H19", "length_ang": 1.052, "bond_order": 0.62}, {"atoms": "O9–H22", "length_ang": 1.198, "bond_order": 0.42}, {"atoms": "O11–H22", "length_ang": 1.217, "bond_order": 0.41}, {"atoms": "O11–H25", "length_ang": 1.026, "bond_order": 0.66}, {"atoms": "O12–H25", "length_ang": 1.549, "bond_order": 0.18}]}, {"point": "intermediate 3", "what": "an adduct", "molecules": "Si₃H₉NO₃F₃⁻ + 2 H₂O", "free_energy_at_25_C_kJ_per_mol": {"ωB97M-V": -40.0, "PBE0-D3(BJ)": -25.5, "r²SCAN-D4": -36.8, "LC-ωPBE-D3(BJ)": -35.5, "ωB97M-V in C-PCM": -46.5}, "energy_without_thermal_terms_by_ωB97M-V_kJ_per_mol": -129.7, "centre": "Si2", "centre's_charge": 1.91, "centre's_neighbours": [{"atoms": "Si2–N5", "group": "NH(Si)(Si), which leaves", "length_ang": 2.046, "bond_order": 0.37, "charge": -1.1, "hydrogen_bonds_accepted": 0}, {"atoms": "Si2–F1", "group": "F", "length_ang": 1.682, "bond_order": 0.52, "charge": -0.64, "hydrogen_bonds_accepted": 0, "angle_from_the_leaving_atom": 87}, {"atoms": "Si2–F3", "group": "F", "length_ang": 1.69, "bond_order": 0.53, "charge": -0.64, "hydrogen_bonds_accepted": 0, "angle_from_the_leaving_atom": 175}, {"atoms": "Si2–F4", "group": "F", "length_ang": 1.726, "bond_order": 0.47, "charge": -0.61, "hydrogen_bonds_accepted": 0, "angle_from_the_leaving_atom": 85}, {"atoms": "Si2–O9", "group": "O(O)", "length_ang": 1.795, "bond_order": 0.51, "charge": -0.56, "hydrogen_bonds_accepted": 0, "angle_from_the_leaving_atom": 87}, {"atoms": "Si2–O10", "group": "OH", "length_ang": 1.727, "bond_order": 0.58, "charge": -0.89, "hydrogen_bonds_accepted": 1, "angle_from_the_leaving_atom": 89}]}, {"point": "saddle 3", "what": "Between the two ends of its descents, Si2–N5 breaks.", "unstable_mode_per_cm": "98i", "that_mode_mostly_changes": ["Si2–N5"], "free_energy_at_25_C_kJ_per_mol": {"ωB97M-V": -36.9, "PBE0-D3(BJ)": -20.8, "r²SCAN-D4": -33.8, "LC-ωPBE-D3(BJ)": -29.1, "ωB97M-V in C-PCM": -38.1}, "energy_without_thermal_terms_by_ωB97M-V_kJ_per_mol": -129.2, "centre": "Si2", "centre's_charge": 1.95, "centre's_neighbours": [{"atoms": "Si2–N5", "group": "NH(Si)(Si), which leaves", "length_ang": 2.517, "bond_order": 0.16, "charge": -1.13, "hydrogen_bonds_accepted": 0}, {"atoms": "Si2–F1", "group": "F", "length_ang": 1.678, "bond_order": 0.53, "charge": -0.6, "hydrogen_bonds_accepted": 1, "angle_from_the_leaving_atom": 79}, {"atoms": "Si2–F3", "group": "F", "length_ang": 1.678, "bond_order": 0.54, "charge": -0.62, "hydrogen_bonds_accepted": 0, "angle_from_the_leaving_atom": 82}, {"atoms": "Si2–F4", "group": "F", "length_ang": 1.655, "bond_order": 0.56, "charge": -0.62, "hydrogen_bonds_accepted": 0, "angle_from_the_leaving_atom": 175}, {"atoms": "Si2–O8", "group": "O(O)", "length_ang": 1.769, "bond_order": 0.55, "charge": -0.54, "hydrogen_bonds_accepted": 1, "angle_from_the_leaving_atom": 84}, {"atoms": "Si2–O10", "group": "OH", "length_ang": 1.698, "bond_order": 0.63, "charge": -0.9, "hydrogen_bonds_accepted": 0, "angle_from_the_leaving_atom": 84}]}, {"point": "the products' complex", "molecules": "SiH₂O₃F₃⁻ + Si₂H₇N + 2 H₂O", "free_energy_at_25_C_kJ_per_mol": {"ωB97M-V": -69.0, "PBE0-D3(BJ)": -59.4, "r²SCAN-D4": -70.3, "LC-ωPBE-D3(BJ)": -63.6, "ωB97M-V in C-PCM": -73.3}, "energy_without_thermal_terms_by_ωB97M-V_kJ_per_mol": -149.3, "centre": "Si2", "centre's_charge": 1.99, "centre's_neighbours": [{"atoms": "Si2–N5", "group": "NH(Si)(Si), which leaves", "length_ang": 3.837, "bond_order": 0, "charge": -1.18, "hydrogen_bonds_accepted": 0}, {"atoms": "Si2–F1", "group": "F", "length_ang": 1.675, "bond_order": 0.53, "charge": -0.64, "hydrogen_bonds_accepted": 0}, {"atoms": "Si2–F3", "group": "F", "length_ang": 1.699, "bond_order": 0.5, "charge": -0.65, "hydrogen_bonds_accepted": 0}, {"atoms": "Si2–F4", "group": "F", "length_ang": 1.643, "bond_order": 0.59, "charge": -0.6, "hydrogen_bonds_accepted": 0}, {"atoms": "Si2–O8", "group": "O(O)", "length_ang": 1.706, "bond_order": 0.65, "charge": -0.56, "hydrogen_bonds_accepted": 0}, {"atoms": "Si2–O10", "group": "OH", "length_ang": 1.678, "bond_order": 0.68, "charge": -0.88, "hydrogen_bonds_accepted": 1}], "imaginary_modes_counted_as_real_per_cm": ["24i"]}], "barrier": {"at_25_C_kJ_per_mol": {"ωB97M-V": 78.9, "PBE0-D3(BJ)": 73.7, "r²SCAN-D4": 61.5, "LC-ωPBE-D3(BJ)": 73.1, "ωB97M-V in C-PCM": 78.9}, "range_over_the_methods_kJ_per_mol": 17.4, "that_range_as_percent_of_ωB97M-V's_barrier": 22, "by_ωB97M-V_it_runs": "from intermediate 4, a side well that is reached more easily than that top, to saddle 2", "its_parts_by_ωB97M-V_kJ_per_mol": {"energy_in_a_vacuum": 167.2, "the_continuum": -82.3, "zero_point_energy": -13.8, "thermal_enthalpy": -6.0, "minus_T_times_entropy": 14.0}, "the_same_rise_by_the_structures'_B3LYP-D4_kJ_per_mol": 74.0}, "rates": [{"celsius": 25, "barrier_by_ωB97M-V_kJ_per_mol": 78.9, "log10_of_the_rate_per_second_with_1_mol_per_L_of_etchant": {"ωB97M-V": -1.0, "PBE0-D3(BJ)": -0.1, "r²SCAN-D4": 2.0, "LC-ωPBE-D3(BJ)": 0.0, "ωB97M-V in C-PCM": -1.0}}, {"celsius": 80, "barrier_by_ωB97M-V_kJ_per_mol": 81.1, "log10_of_the_rate_per_second_with_1_mol_per_L_of_etchant": {"ωB97M-V": 0.9, "PBE0-D3(BJ)": 1.6, "r²SCAN-D4": 3.4, "LC-ωPBE-D3(BJ)": 1.7, "ωB97M-V in C-PCM": 0.9}}], "other_minima": [{"point": "intermediate 4", "what": "an adduct", "molecules": "Si₃H₇NOF₃⁻ + H₂O₂ + 2 H₂O", "free_energy_at_25_C_kJ_per_mol": {"ωB97M-V": -62.3, "PBE0-D3(BJ)": -55.7, "r²SCAN-D4": -59.2, "LC-ωPBE-D3(BJ)": -57.8, "ωB97M-V in C-PCM": -64.8}, "energy_without_thermal_terms_by_ωB97M-V_kJ_per_mol": -155.9, "centre": "Si2", "centre's_charge": 1.94, "centre's_neighbours": [{"atoms": "Si2–N5", "group": "N(Si)(Si), which leaves", "length_ang": 1.747, "bond_order": 0.71, "charge": -1.33, "hydrogen_bonds_accepted": 0}, {"atoms": "Si2–F1", "group": "F", "length_ang": 1.706, "bond_order": 0.49, "charge": -0.63, "hydrogen_bonds_accepted": 0, "angle_from_the_leaving_atom": 92}, {"atoms": "Si2–F3", "group": "F", "length_ang": 1.754, "bond_order": 0.45, "charge": -0.61, "hydrogen_bonds_accepted": 1, "angle_from_the_leaving_atom": 91}, {"atoms": "Si2–F4", "group": "F", "length_ang": 1.643, "bond_order": 0.59, "charge": -0.6, "hydrogen_bonds_accepted": 0, "angle_from_the_leaving_atom": 120}, {"atoms": "Si2–O10", "group": "OH", "length_ang": 1.67, "bond_order": 0.7, "charge": -0.89, "hydrogen_bonds_accepted": 1, "angle_from_the_leaving_atom": 123}]}], "ways_into_side_wells": [{"from": "intermediate 2", "to": "intermediate 4", "point": "saddle 4", "what": "Between the two ends of its descents, Si2–O8 breaks, H22 moves from O11 to O8, H23 moves from O10 to O12 and H25 moves from O12 to O11.", "unstable_mode_per_cm": "719i", "that_mode_mostly_changes": ["O11–H25", "O12–H25"], "free_energy_at_25_C_kJ_per_mol": {"ωB97M-V": 11.7, "PBE0-D3(BJ)": 17.8, "r²SCAN-D4": -2.0, "LC-ωPBE-D3(BJ)": 13.9, "ωB97M-V in C-PCM": 8.4}, "energy_without_thermal_terms_by_ωB97M-V_kJ_per_mol": -73.7, "centre": "Si2", "centre's_charge": 1.87, "centre's_neighbours": [{"atoms": "Si2–N5", "group": "N(Si)(Si), which leaves", "length_ang": 1.825, "bond_order": 0.59, "charge": -1.32, "hydrogen_bonds_accepted": 0}, {"atoms": "Si2–F1", "group": "F", "length_ang": 1.735, "bond_order": 0.47, "charge": -0.63, "hydrogen_bonds_accepted": 1, "angle_from_the_leaving_atom": 95}, {"atoms": "Si2–F3", "group": "F", "length_ang": 1.714, "bond_order": 0.49, "charge": -0.63, "hydrogen_bonds_accepted": 0, "angle_from_the_leaving_atom": 91}, {"atoms": "Si2–F4", "group": "F", "length_ang": 1.701, "bond_order": 0.49, "charge": -0.65, "hydrogen_bonds_accepted": 0, "angle_from_the_leaving_atom": 96}, {"atoms": "Si2–O8", "group": "O(O)", "length_ang": 1.902, "bond_order": 0.44, "charge": -0.5, "hydrogen_bonds_accepted": 1, "angle_from_the_leaving_atom": 177}, {"atoms": "Si2–O10", "group": "OH", "length_ang": 1.779, "bond_order": 0.52, "charge": -0.84, "hydrogen_bonds_accepted": 1, "angle_from_the_leaving_atom": 92}], "other_changing_bonds": [{"atoms": "O8–H22", "length_ang": 1.471, "bond_order": 0.22}, {"atoms": "O10–H23", "length_ang": 1.468, "bond_order": 0.22}, {"atoms": "O11–H22", "length_ang": 1.049, "bond_order": 0.62}, {"atoms": "O11–H25", "length_ang": 1.217, "bond_order": 0.41}, {"atoms": "O12–H23", "length_ang": 1.048, "bond_order": 0.62}, {"atoms": "O12–H25", "length_ang": 1.203, "bond_order": 0.43}]}], "net_reaction": {"about": "That bond's reaction with the neutral reagent, between separate molecules in the continuum with no explicit water, each at 1 mol/L but for water, which is pure. Against eight measured equilibria, ωB97M-V's net reactions are 28 kJ/mol (109%) too favourable for the four in which HF replaces a borate's OH, and 6 (47%) off on average for the rest.", "smiles": "F[Si](F)(F)N([SiH3])[SiH3] + OO >> OO[Si](F)(F)F + [SiH3]N[SiH3]", "free_energy_at_25_C_kJ_per_mol": {"ωB97M-V": 2.9, "PBE0-D3(BJ)": 6.2, "r²SCAN-D4": -3.1, "LC-ωPBE-D3(BJ)": 10.9, "CCSD(T)": 0.7, "ωB97M-V in C-PCM": -1.8}, "energy_without_thermal_terms_by_ωB97M-V_kJ_per_mol": 9.8}, "other_saddles_or_held_points": {"about": "These are the structures' own B3LYP-D4 energies, with no thermal terms, above the reactants' complex. None is on the paths above.", "list": [{"between": ["intermediate 4", "an adduct"], "is_a_saddle": true, "energy_kJ_per_mol": -33.2, "changing_bonds_ang": ["O–H 1.35", "O–H 1.13", "O–H 1.11", "O–H 1.31"]}, {"between": ["the reactants' complex", "an adduct"], "is_a_saddle": false, "energy_kJ_per_mol": 3.8, "changing_bonds_ang": ["Si–O 3.37"]}]}, "starts_in_the_search": 7251, "series": ["Si–N(SiH₃)₂, with NH₂ or F on the centre, in which what changes is the number of F groups on the centre", "SiF₃ bound to N, in which what changes is the group that leaves", "SiF₃ bound to SiH₃ through a bridge, in which what changes is the bridge", "SiF₃–N(SiH₃)₂ with each etchant"], "structures_ang": {"the separate cluster": ["F -1.927 -1.935 0.408", "Si -1.650 -0.385 0.175", "F -2.467 0.034 -1.125", "F -2.358 0.335 1.406", "N -0.030 0.000 -0.006", "Si 1.137 -0.373 1.275", "Si 0.601 0.782 -1.466", "H 1.771 0.876 1.752", "H 2.174 -1.291 0.753", "H 0.373 -1.018 2.368", "H 2.046 0.982 -1.212", "H 0.401 -0.089 -2.646", "H -0.073 2.082 -1.682"], "the reactants' complex": ["F 0.168 1.579 1.953", "Si 0.233 2.354 0.556", "F 1.697 2.935 0.366", "F -0.662 3.648 0.873", "N -0.416 1.561 -0.773", "Si -2.168 1.371 -0.934", "Si 0.537 0.892 -2.104", "O 0.192 -1.833 0.962", "O -0.860 -1.252 1.798", "O 1.932 0.090 0.469", "O 1.586 -3.317 2.610", "O -1.179 -2.845 -1.034", "H -2.768 1.441 0.418", "H -2.740 2.430 -1.797", "H -2.417 0.048 -1.551", "H 0.650 -0.578 -2.029", "H -0.225 1.225 -3.336", "H 1.864 1.537 -2.158", "H -0.517 -0.366 2.004", "H 1.051 -2.736 1.979", "H 1.297 -0.675 0.631", "H -0.647 -2.437 -0.279", "H -1.442 -2.093 -1.583", "H 2.636 -0.272 -0.086", "H 2.200 -2.708 3.046"], "held point 1": ["F 2.370 0.750 1.004", "Si 2.106 -0.519 0.087", "F 3.542 -1.085 -0.319", "F 1.528 -1.650 1.055", "N 1.185 -0.183 -1.270", "Si 1.115 -1.336 -2.615", "Si 0.207 1.277 -1.489", "O -0.880 0.248 1.438", "O -0.674 -0.423 2.725", "O -1.641 -1.852 0.000", "O -3.426 0.961 1.524", "O -0.175 2.678 2.197", "H 1.488 -2.669 -2.089", "H 2.052 -0.935 -3.690", "H -0.268 -1.340 -3.140", "H 0.317 1.621 -2.928", "H -1.214 1.038 -1.168", "H 0.762 2.367 -0.663", "H 0.095 -0.990 2.545", "H -1.318 -1.049 0.509", "H -0.916 -2.490 0.058", "H -2.462 0.673 1.496", "H -3.924 0.177 1.251", "H -0.413 1.760 1.863", "H 0.545 2.971 1.620"], "intermediate 1": ["F -0.613 -1.253 -3.163", "Si -0.474 -0.671 -1.632", "F -0.788 0.901 -2.221", "F -0.284 -2.249 -1.058", "N 1.096 -0.190 -1.039", "Si 2.169 -1.400 -0.388", "Si 1.582 1.483 -1.171", "O -1.935 -0.426 -0.756", "O -2.493 -1.477 0.056", "O -0.212 1.176 2.374", "O -0.875 -1.452 2.181", "O -2.193 1.915 0.646", "H 3.468 -0.745 -0.090", "H 1.688 -1.997 0.885", "H 2.443 -2.500 -1.345", "H 1.769 1.924 -2.576", "H 0.650 2.417 -0.497", "H 2.898 1.621 -0.496", "H -0.919 1.543 1.784", "H -0.386 1.554 3.249", "H -2.141 1.108 0.079", "H -0.060 -1.929 1.956", "H -1.890 -1.486 0.857", "H -1.909 2.640 0.068", "H -0.592 -0.508 2.297"], "saddle 1": ["F 1.795 1.622 -1.365", "Si 0.606 0.450 -1.570", "F -0.021 1.017 -2.977", "F 1.791 -0.539 -2.224", "N -0.370 1.165 -0.281", "Si -2.065 0.780 -0.172", "Si 0.280 2.438 0.709", "O -0.407 -0.990 -1.372", "O -0.402 -1.924 -2.477", "O 2.072 -0.627 0.588", "O 0.267 -1.062 2.675", "O -0.672 -2.738 0.720", "H -2.701 0.627 -1.503", "H -2.374 -0.420 0.644", "H -2.743 1.925 0.496", "H -0.668 2.668 1.832", "H 1.588 2.104 1.318", "H 0.419 3.733 -0.010", "H 0.552 -2.087 -2.607", "H 1.481 -0.667 1.374", "H 2.673 0.109 0.772", "H -0.546 -2.106 -0.029", "H 0.001 -3.422 0.588", "H -0.166 -1.696 2.051", "H -0.389 -0.363 2.819"], "intermediate 2": ["F 1.889 1.702 -1.236", "Si 0.790 0.415 -1.271", "F 0.107 0.939 -2.718", "F 1.943 -0.532 -2.124", "N -0.354 1.233 -0.144", "Si -2.024 0.784 -0.155", "Si 0.172 2.606 0.763", "O -0.267 -1.044 -1.174", "O -0.285 -1.874 -2.358", "O 1.773 -0.281 0.300", "O 0.447 -1.012 2.454", "O -0.704 -2.827 0.800", "H -2.582 0.574 -1.514", "H -2.353 -0.410 0.667", "H -2.805 1.908 0.440", "H -0.843 2.913 1.808", "H 1.454 2.372 1.474", "H 0.330 3.847 -0.045", "H 0.659 -1.879 -2.615", "H 1.244 -0.505 1.127", "H 2.313 -1.060 0.089", "H -0.523 -2.199 0.052", "H -0.102 -3.572 0.657", "H -0.058 -1.730 1.992", "H -0.221 -0.368 2.732"], "saddle 2": ["F 2.269 0.928 -1.461", "Si 1.473 0.627 0.038", "F 2.824 -0.278 0.560", "F 2.141 2.067 0.661", "N 0.617 -0.857 -0.776", "Si 1.284 -1.406 -2.292", "Si -0.111 -1.998 0.328", "O 0.090 1.746 -0.467", "O -0.943 1.067 -1.231", "O 0.639 0.280 1.558", "O -2.847 1.188 0.247", "O -1.608 1.209 2.497", "H 0.998 -0.463 -3.401", "H 0.626 -2.691 -2.659", "H 2.742 -1.684 -2.253", "H 0.785 -2.482 1.407", "H -0.478 -3.209 -0.460", "H -1.378 -1.501 0.914", "H -0.540 0.095 -1.204", "H -3.323 2.023 0.101", "H 1.244 -0.024 2.248", "H -1.910 1.121 -0.526", "H -0.711 0.890 2.162", "H -1.459 2.108 2.826", "H -2.424 1.243 1.180"], "intermediate 3": ["F 1.818 -0.513 -1.102", "Si 1.440 0.586 0.114", "F 2.893 1.428 -0.078", "F 2.186 -0.429 1.294", "N -0.227 -0.550 0.456", "Si 0.115 -2.190 1.098", "Si -1.470 0.359 1.383", "O 1.558 1.643 2.673", "O 0.845 1.672 1.413", "O 0.533 1.549 -0.995", "O -1.432 -1.333 -2.093", "O -0.330 0.804 -3.403", "H 0.401 -2.100 2.543", "H -1.125 -2.985 0.916", "H 1.205 -2.837 0.347", "H -1.783 1.656 0.761", "H -1.104 0.438 2.809", "H -2.699 -0.480 1.295", "H -0.958 1.469 -3.723", "H -0.638 -0.723 -0.486", "H 0.004 1.155 -2.532", "H -1.130 -0.577 -2.655", "H 0.362 2.451 -0.693", "H -2.393 -1.230 -2.028", "H 1.930 0.738 2.686"], "saddle 3": ["F 0.217 1.906 -0.897", "Si 1.252 1.258 0.254", "F 2.323 0.827 -0.963", "F 2.014 2.675 0.639", "N 0.056 -0.809 -0.541", "Si 0.539 -1.177 -2.193", "Si 0.172 -2.057 0.696", "O -0.133 1.429 1.341", "O 0.142 1.251 2.754", "O 1.977 0.199 1.367", "O -2.445 1.339 -1.742", "O -2.744 0.766 0.981", "H 0.498 0.033 -3.038", "H -0.382 -2.183 -2.790", "H 1.894 -1.769 -2.156", "H -0.723 -3.197 0.349", "H -0.259 -1.534 2.006", "H 1.556 -2.575 0.728", "H -0.886 -0.401 -0.536", "H -2.680 1.090 -0.820", "H 2.853 -0.130 1.127", "H -1.517 1.618 -1.653", "H 0.918 0.644 2.726", "H -2.853 -0.169 1.209", "H -1.791 0.966 1.154"], "the products' complex": ["F 2.424 1.299 1.522", "Si 2.258 1.109 -0.134", "F 2.094 0.939 -1.817", "F 3.691 1.878 -0.367", "N -1.140 -0.500 -0.901", "Si -1.345 -2.211 -0.939", "Si -1.882 0.754 -1.825", "O 0.803 1.995 -0.230", "O 0.295 2.665 0.942", "O 2.248 -0.556 0.075", "O -0.995 0.712 2.252", "O 0.588 -1.497 2.036", "H -2.197 -2.541 -2.108", "H -0.039 -2.908 -1.073", "H -2.004 -2.744 0.284", "H -0.986 1.348 -2.851", "H -3.047 0.158 -2.528", "H -2.358 1.856 -0.951", "H -0.444 -0.160 -0.236", "H -0.195 1.937 1.421", "H 1.249 -1.207 1.362", "H -1.807 0.495 1.768", "H 2.131 -1.059 -0.745", "H 1.100 -1.651 2.844", "H -0.443 -0.111 2.199"], "intermediate 4": ["F 1.854 0.333 -2.049", "Si 1.669 -0.008 -0.388", "F 1.578 -0.385 1.323", "F 3.297 0.115 -0.199", "N 0.663 1.399 -0.148", "Si 0.268 2.391 -1.531", "Si 0.037 1.766 1.439", "O 0.136 -2.301 2.565", "O -0.232 -2.907 1.309", "O 1.043 -1.505 -0.781", "O -2.428 -1.583 0.569", "O -1.445 -1.295 -1.974", "H 1.453 3.029 -2.156", "H -0.614 3.489 -1.060", "H -0.488 1.653 -2.574", "H 1.098 2.046 2.439", "H -0.855 0.706 1.971", "H -0.783 2.999 1.326", "H -2.164 -1.395 -0.367", "H -2.395 -0.723 1.017", "H 0.732 -2.051 -0.027", "H -0.507 -1.359 -1.675", "H -1.519 -0.417 -2.378", "H -1.096 -2.447 1.084", "H 0.696 -1.549 2.266"], "saddle 4": ["F 0.067 -1.648 -1.381", "Si 0.265 -0.056 -0.721", "F 1.123 0.414 -2.128", "F 0.181 1.562 -0.203", "N 1.830 -0.442 0.135", "Si 3.299 -0.379 -0.757", "Si 1.774 -0.824 1.810", "O -1.310 0.408 -1.680", "O -2.235 -0.684 -1.928", "O -0.709 -0.528 0.691", "O -2.811 2.041 -0.489", "O -2.339 1.105 1.679", "H 3.319 -1.266 -1.953", "H 4.418 -0.846 0.111", "H 3.690 0.984 -1.217", "H 1.163 0.230 2.664", "H 3.173 -0.977 2.308", "H 1.098 -2.111 2.140", "H -1.620 -1.446 -1.957", "H -3.722 1.880 -0.784", "H -1.032 -1.438 0.658", "H -2.192 1.393 -1.034", "H -1.663 0.382 1.336", "H -3.096 0.632 2.060", "H -2.671 1.614 0.641"]}, "run_times": ["search by a learned potential (OrbMol-v2) plus a model of solvation (25 atoms): 645 s on 32 vCPUs (AMD EPYC).", "convergence of saddles, with the descents to their ends, by B3LYP-D4 in C-PCM water, in PySCF, 7 runs (25 atoms): 382 to 1,036 s each on 8 vCPUs (AMD EPYC, Intel Xeon).", "relaxation of the lowest candidates by B3LYP-D4 in C-PCM water, in PySCF, 7 runs (25 atoms): 47 to 975 s each on 8 vCPUs (AMD EPYC, Intel Xeon).", "vibrations by B3LYP-D4 in C-PCM water, in PySCF, 12 runs (13 to 25 atoms): 154 to 1,674 s each on 16 vCPUs (AMD EPYC, Intel Xeon).", "def2-TZVPD single points in PySCF, in four functionals in SMD water, and in ωB97M-V also in C-PCM and a vacuum, 19 runs (4 to 25 atoms): 22 to 1,167 s each on 4 vCPUs (AMD EPYC, Intel Xeon).", "search by a learned potential (OrbMol-v2) plus a model of solvation, 3 runs (12 to 13 atoms): 105 to 329 s each on 16 vCPUs (AMD EPYC).", "relaxation of the lowest candidates by B3LYP-D4 in C-PCM water, in PySCF, 6 runs (4 to 13 atoms): 19 to 225 s each on 4 vCPUs (AMD EPYC).", "vibrations by B3LYP-D4 in C-PCM water, in PySCF, 5 runs (4 to 12 atoms): 13 to 170 s each on 4 vCPUs (AMD EPYC).", "search by a learned potential (OrbMol-v2) plus a model of solvation, with no result as it stopped with an error: 42 s on 16 vCPUs (Intel Xeon).", "search by a learned potential (OrbMol-v2) plus a model of solvation, 3 runs (4 to 10 atoms): 26 to 133 s each on 4 vCPUs (AMD EPYC)."]}